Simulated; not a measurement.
{"step": "CH3N(C)CH2C(CH2)O* + O* → CH3N(C)CH2C(CH)O* + OH*", "face": "Ni(111)", "about": "Part of a network of reactions for the thermal atomic layer deposition of Ni on itself. The slab was cut from the crystal at rev-vdW-DF2's lattice (a = 3.497 Å), and is 6.1 Å thick, with its lowest 50% of atoms held. It's a magnet in rev-vdW-DF2, with up to 0.7 μB on an atom, and the learned potentials that proposed its structures take no spin. In rev-vdW-DF2's tests of this slab with Cl, CO and an adatom, a finer k-mesh than the energies' moved an energy of adsorption by up to 0.01 eV (0.8%), a wider cell (where the site was the same) by 0.007 eV (0.4%), and more held layers by 0.01 eV (0.6%), where the percentages are of those energies' mean size. r²SCAN+rVV10 makes the clean slab a stronger magnet than rev-vdW-DF2 does (0.81 μB an atom against 0.65), and can stand apart on it: counted from CH₄ and H₂, it puts a C atom 0.48 eV higher, against at most 0.13 on the pure metals without spin.", "method": "Plane-wave PAW DFT in our DFT code. rev-vdW-DF2 made the structures and vibrations, from starts that learned potentials proposed, and r²SCAN+rVV10, optB88-vdW and RPBE are single points on those structures. optB88-vdW is close kin to rev-vdW-DF2, so their agreement shows little, and RPBE has no dispersion, so it binds large fragments too weakly. A star marks what is adsorbed. Each fragment is alone in its cell on a clean face, where a film that grows is crowded and rough. Energies are electronic, with no zero-point energy unless they say so. The slab is Ni64, with its lowest 32 atoms held, in a cell of 0.85 nm² by 22.5 Å, with a dipole correction. Its k-mesh is 2×2 shifted for structures and 3×3 shifted for energies, which are extrapolated from a Gaussian smearing of 0.2 eV. Each energy had a search for lower electronic states. rev-vdW-DF2's also tested for a magnet, and the other methods have spin only where it found one. Wavenumbers are with the slab held still, so by the reduced mass the stretch of a bond to one of its atoms is too low, by up to about half where that atom is much the lighter. Reactants and products are each at their lowest found, and apart, from runs that aren't among those timed here. Atoms count as bonded within 1.22 times the sum of their covalent radii plus 0.1 Å, and hollows of different stacking aren't told apart.", "search": "The learned potential PET-MAD began 18 scans and 40 guesses with the bonds half made, and refined the lowest, which it also tried at 24 other places. Another learned potential climbed from 32 copies of the lowest tops. DFT tried 3 of the lowest paths, and a lower one may exist. Moves between sites and conformers are taken to be faster than the step. One calculator jumped between all these structures, which is the likely cause of any warning on its trajectory's energy.", "known_errors": ["Against 15 barriers of small molecules on Ru, Rh, Ir and NiAl, derived from measurements (three are those of functionals that match molecular beams, one of them RPBE), the mean absolute error was 0.41 eV (46% of the mean size) in rev-vdW-DF2, 0.50 (55%) in r²SCAN+rVV10, 0.35 (39%) in optB88-vdW and 0.16 (18%) in RPBE. On average rev-vdW-DF2 put the 7 from the gas 0.56 eV (77%) too low, the 5 splittings on the surface 0.29 eV (31%) too low and the 3 recombinations 0.28 eV (22%) too high. In rev-vdW-DF2, 29 differences between them of over 0.2 eV (0.87 on average) were 58% off, and 86% had the right sign. So rev-vdW-DF2 missed our pass mark (0.2 eV and 25%, with differences under 50% off and 85% right in sign). RPBE met it. Trends between faces are barely tested. No measured case had a halogen, a precursor or a large ligand, or was on Mo or a silicide.", "A random 162 steps were searched again on PET-MAD alone, about three times as hard and from another seed. In rev-vdW-DF2 its top was over 0.1 eV lower (about 14% of a typical barrier) in 24, and that much higher in 11. Only 10 of the lower ones were converged saddles that lead to the products, and those were at most 0.5 eV lower.", "As a test of the program alone, VASP made r²SCAN+rVV10 single points on the same structures for 1099 steps of smaller fragments without spin. Its barriers differed from our DFT code's by a mean 0.004 eV (0.6% of their mean size), and by at most 0.03."], "outcome": "The top is a saddle that was converged on DFT's forces, with a negative curvature along its mode. DFT relaxations from its two sides gave the structures before and after it. Those could stop at 0.05 eV/Å, so either may be a shelf and no true minimum.", "top_above_the_reactants_eV": {"rev-vdW-DF2": 1.21, "r²SCAN+rVV10": 1.14, "optB88-vdW": 1.26, "RPBE": 1.25, "range": "0.12 eV, 10% of their mean size (0.12 eV without RPBE)"}, "reaction_energy_eV": {"rev-vdW-DF2": 0.25, "r²SCAN+rVV10": 0.16, "optB88-vdW": 0.27, "RPBE": 0.3, "range": "0.14 eV, 57% of their mean size (0.11 eV without RPBE)", "signs": "agree"}, "rates": {"about": "By transition-state theory, at kT/h over the highest in free energy of the top and the two sides, with no tunnelling, diffusion or count of equivalent paths. Where two fragments meet, a constant is per site, and is to be multiplied by both coverages. The adsorbate's atoms vibrate harmonically on a rigid slab, with imaginary modes and those under 50 cm⁻¹ raised to that, which understates the entropy of what is loosely bound.", "°C": [200, 300, 400], "forward": {"rev-vdW-DF2_zero_point_change_to_the_top_eV": -0.15, "rev-vdW-DF2_prefactor_over_the_top_at_300_°C_per_s": "8.2e+12", "log10_rate_constant_per_s": {"rev-vdW-DF2": [1.6, 3.6, 5.0], "r²SCAN+rVV10": [2.2, 4.2, 5.5], "optB88-vdW": [1.1, 3.2, 4.7], "RPBE": [1.2, 3.3, 4.8], "range": [1.1, 1.0, 0.8], "range_without_RPBE": [1.1, 1.0, 0.8]}}, "backward": {"rev-vdW-DF2_zero_point_change_to_the_top_eV": -0.12, "rev-vdW-DF2_prefactor_over_the_top_at_300_°C_per_s": "7.9e+12", "log10_rate_constant_per_s": {"rev-vdW-DF2": [4.0, 5.5, 6.6], "r²SCAN+rVV10": [3.7, 5.3, 6.4], "optB88-vdW": [3.6, 5.3, 6.4], "RPBE": [4.0, 5.6, 6.7], "range": [0.4, 0.3, 0.3], "range_without_RPBE": [0.4, 0.2, 0.2]}}}, "in_rev-vdW-DF2": {"apart": {"CH3N(C)CH2C(CH2)O*": "C to 3 Ni; C to 1 Ni; C to 2 Ni; O to 1 Ni", "O*": "O to 3 Ni", "CH3N(C)CH2C(CH)O*": "C to 3 Ni (×2); C to 1 Ni; O to 1 Ni", "OH*": "O to 3 Ni"}, "along_the_path": {"before": {"eV_against_the_top_on_the_structures_mesh": -0.99, "parting_C11–H13_Å": 1.09, "forming_H13–O15_Å": 2.16, "bonded": "C to 3 Ni; C to 1 Ni (×2); O to 1 Ni; O to 3 Ni"}, "top": {"eV_against_the_top_on_the_structures_mesh": 0.0, "parting_C11–H13_Å": 1.46, "forming_H13–O15_Å": 1.26, "bonded": "C to 3 Ni (×2); C to 1 Ni; H to 1 Ni; O to 1 Ni; O to 3 Ni"}, "after": {"eV_against_the_top_on_the_structures_mesh": -0.65, "parting_C11–H13_Å": 2.6, "forming_H13–O15_Å": 0.98, "bonded": "C to 3 Ni (×2); C to 1 Ni; O to 1 Ni; O to 2 Ni"}}, "at_the_top": {"bonds_to_the_slab_Å": {"C1–Ni(s)": [1.84, 1.87, 1.92], "C10–Ni(s)": [2.12], "C11–Ni(s)": [2.04, 2.07, 2.28], "H13–Ni(s)": [1.79], "O14–Ni(s)": [1.92], "O15–Ni(s)": [1.88, 1.9, 2.1]}, "own_bonds_Å": {"C1–N2": 1.34, "N2–C3": 1.47, "N2–C7": 1.48, "C7–C10": 1.54, "C10–C11": 1.45, "C10–O14": 1.31}, "bader_charge_e": -1.55, "bader_charges_e": {"C1": 0.11, "N2": -1.07, "C3": 0.33, "C7": 0.32, "C10": 0.62, "C11": -0.46, "O14": -1.06, "O15": -0.95}, "work_function_eV": {"clean": 5.33, "with_it": 4.16}, "d_band_centre_of_the_bonded_atoms_when_clean_eV": -1.46, "moment_of_the_cell_μB": {"clean": 41.45, "with_it": 39.81}, "largest_move_of_a_slab_atom_Å": 0.16, "wavenumbers_cm-1": "1565i 72 112 130 154 182 245 260 264 292 321 349 385 405 438 462 499 534 592 663 709 823 859 929 986 1050 1083 1126 1137 1197 1215 1236 1315 1353 1391 1394 1426 1428 1460 2822 2928 2943 2994 2997 3044", "structure_Å": "C1 0.00 0.00 1.26; N2 -0.22 0.39 2.52; C3 -1.08 -0.40 3.41; H4 -0.64 -0.43 4.42; H5 -1.15 -1.42 3.01; H6 -2.09 0.05 3.46; C7 0.06 1.79 2.90; H8 1.14 1.98 2.81; H9 -0.25 1.91 3.96; C10 -0.74 2.77 2.03; C11 -0.20 4.04 1.59; H12 0.76 4.34 2.08; H13 -0.91 5.31 1.72; O14 -2.01 2.47 1.90; O15 -1.23 6.48 1.37; Ni(s) -0.07 -1.51 0.16; Ni(s) -1.32 0.58 -0.01; Ni(s) 1.21 0.63 0.03; Ni(s) -0.02 2.74 0.04; Ni(s) -1.30 4.86 0.03; Ni(s) 1.23 4.87 0.02; Ni(s) -2.58 2.73 0.08; Ni(s) -2.53 7.04 0.11; Ni(s) -0.01 7.09 0.08"}}, "run_times": ["a search for a fragment's poses with the learned potential PET-MAD (78 atoms): 786 s on 16 vCPUs (Intel Xeon).", "a search for a step's saddles with the learned potential PET-MAD (79 atoms): 1,756 s on 16 vCPUs (AMD EPYC).", "rev-vdW-DF2 search for a saddle and its ends in our DFT code, with the learned potential PET-MAD choosing the steps (79 atoms): 1,298 s on 16 vCPUs (AMD EPYC).", "rev-vdW-DF2 relaxation of a slab in our DFT code (64 atoms): 78 s on 16 vCPUs (AMD EPYC).", "rev-vdW-DF2 single point on a slab in our DFT code, with a search for lower electronic states, 3 runs (64 to 79 atoms): 145 to 559 s each on 16 vCPUs (AMD EPYC, Intel Xeon).", "r²SCAN+rVV10 single point on a slab in our DFT code, with a search for lower electronic states, 2 runs (64 to 79 atoms): 550 to 2,005 s each on 16 vCPUs (Intel Xeon).", "optB88-vdW single point on a slab in our DFT code, with a search for lower electronic states, 2 runs (64 to 79 atoms): 158 to 525 s each on 16 vCPUs (AMD EPYC, Intel Xeon).", "RPBE single point on a slab in our DFT code, with a search for lower electronic states, 2 runs (64 to 79 atoms): 160 to 316 s each on 16 vCPUs (Intel Xeon).", "searches for saddles and their ends with a learned potential, and not DFT (79 atoms): 18 s on one shared H100.", "rev-vdW-DF2 force constants of an adsorbate by finite differences in our DFT code, 3 runs (79 atoms): 661 to 736 s each on 16 vCPUs (AMD EPYC, Intel Xeon)."]}